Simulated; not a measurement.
{"formula": "MgGeO3", "space_group": "Cmcm", "property": "point defect", "of": {"defect": "Ge vacancy"}, "method": {"name": "HSE06 supercell at one k-point, with the atoms held where r²SCAN left them after a search in PBEsol, and corrected for its size", "program": "VASP 6.6.1, with our DFT code for the band gap and the permittivities, and pydefect 0.10.1 for the correction", "known_error": "This sort of defect wasn't checked systematically, but donors' levels deeper than 0.1 eV were 0.3 eV from measured ones on average, and anion vacancies' 0.5 eV; it binds localised holes less deeply than our study in r²SCAN, by up to 2 eV in the widest gaps."}, "notes": ["Charges from +4 to −4 were calculated, in a supercell of 120 atoms whose images lie 10.9 Å apart. There, at one mean-value k-point, away from Γ, VASP relaxed 74 defect structures with PBEsol, and then, with r²SCAN, the best at each charge that the defect held. A relaxation stops, often at its first step in the second functional, once it is predicted to gain under 4 meV more in the first or 8 meV in the second, and that gain is counted. One that runs out of steps may have up to 50 meV left. The size correction (after Kumagai and Oba) uses a static permittivity of 11 to 36 by axis.", "The remaining notes are on the crystal's structure and ground state.", "The gap in r²SCAN is typically 20 to 30% too narrow, by our tests."], "caution": "Some of these results are doubtful; see the notes after them.", "structure": {"cell": {"a": 2.809, "b": 9.342, "c": 6.931}, "sites": [["Mg", "4c", 0, 0.26, 0.25], ["Ge", "4a", 0, 0, 0], ["O", "4c", 0, 0.9169, 0.25], ["O", "8f", 0, 0.3691, 0.5599]], "relaxed_in": "r²SCAN", "starting_structure": "a calculated one from the Materials Project"}, "values": {"stable_charges": null, "transition_levels": null}, "ground_state": {"method": "r²SCAN", "program": "our DFT code", "energy_above_hull_meV_per_atom": 140, "magnetic_order": "none"}, "notes_on_the_results": {"notes": ["VASP then ran HSE06 on seven of the defect's structures and on the perfect cell, with the atoms held. Those are the states that were stable in r²SCAN or might become so, and the hybrid hasn't tested any other charge. The valence-band top is the perfect cell's highest level, moved by r²SCAN's step from its k-point to the true top, and the gap of 4.7 eV is HSE06's by our DFT code.", "Its levels in HSE06 aren't settled, since not every run finished soundly.", "Counting from the valence-band top, the study from r²SCAN's energies, in the same gap, has (+2/0) at 0.87 eV; (0/−3) unsettled at 1.67 eV; (−3/−4) at 2.48 eV. That study's energy at a charge of −3 isn't plain r²SCAN's, whose self-interaction tends to spread a carrier. The trapped hole's energy is taken from its orbital, as calculated in the same structure without that carrier. Not all of that study's levels are settled.", "These further numbers aren't settled. By HSE06's own states, at +2, 0, −1, −2, −3 and −4, (+2/0) lies 0.84 eV above the valence-band top, the metastable (−3/−4) lies 1.79 eV above the valence-band top and (0/−4) lies 1.87 eV above the valence-band top.", "The remaining notes are on the crystal's structure and ground state.", "The crystal lies 140 meV per atom above another structure of this formula, a measured one (COD 9000963) in space group C2/c."]}, "run_times": {"this_property": ["Our DFT code, r²SCAN single point (10 atoms, 120 k-points): 8 s on 4 vCPUs (AMD EPYC).", "Our DFT code, HSE06 single point with band energies (10 atoms, 81 k-points, bands at 4 k-points): 24 s on 16 vCPUs (AMD EPYC).", "Our DFT code, r²SCAN single point with band energies (10 atoms, 300 k-points, bands at 4 k-points): 18 s on 4 vCPUs (AMD EPYC).", "Our DFT code, r²SCAN DFPT Γ-point phonons, permittivity and Born charges with their ground state (10 atoms, 120 k-points, further k-points of its own for the field's response): 12 s on 16 vCPUs (AMD EPYC).", "pydefect, finite-size charge corrections, 85 runs: 2 to 6 s each on 4 vCPUs (AMD EPYC), summing to 4.1 min.", "Its runs, timed or not, include those on the perfect crystal, and the semilocal search for the defect's structures."]}}